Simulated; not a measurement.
{"property": "formation energy and charge levels of a defect in a 2D semiconductor or insulator", "host": "monolayer GaTe (GaSe type)", "formula": "GaTe", "defect": "Na on a site of Ga", "symbol": "Na_Ga", "series": ["Atoms on a site of Ga, in monolayer GaTe, with what is put in changing", "Monolayers with Na on the site of a cation, with the host changing"], "method": "Plane-wave PAW DFT in our DFT code, on a free-standing monolayer that repeats only in its plane, with no symmetry and no vibrations. r²SCAN+rVV10 made 81 rough relaxations in a cell of 36 sites at one k-point, from different sites, remade bonds, random moves and net spins, and from the lowest neutral shapes among 120 relaxations in a learned potential. The search had no starts from the learned potential PET-MAD. In 3,051 other cases its starts gave a neutral form over 0.1 eV (4% of a typical gap) below the other first starts' in 1.0%, and such a form of another defect in 2.4%. That test covered only neutral states. r²SCAN+rVV10 relaxed the lowest few at each charge in the main cell of 144 sites at Γ, and HSE06, which has no dispersion here, relaxed the lowest few of those, and each charge's shape at the next. r²SCAN+rVV10 also tried HSE06's lowest. rev-vdW-DF2 relaxed only r²SCAN+rVV10's lowest, or failing that HSE06's. Each of these three functionals has its own lattice, which is held. Forces were brought under 0.025 eV/Å. The charges from −2 to +2 were tried. The screened hybrid is a single point on HSE06's structure. It is r²SCAN with a share of exact exchange that follows the sheet's calculated screening, from 11% at short range to 100% at long range. Spin–orbit coupling is only in the values that name it, which are single points with any moment along the normal. Each listed charge's lowest state in the main cell was tested by our DFT code's search for lower electronic states. A charged cell is corrected to a lone defect by our own form of the dielectric-slab correction (after Komsa and others, Phys. Rev. X 4, 031044), with r²SCAN+rVV10's static polarisabilities and the far atoms' potentials.", "lab_check_and_known_error": "This kind missed its lab check for levels, sites and ionisation energies, and passed it for the type of doping. The levels were measured by tunnelling in Mo and W dichalcogenides on substrates, while these sheets are free, and are themselves uncertain by 0.1 to 0.35 eV. With spin–orbit shifts added, HSE06's one-electron levels missed 21 measured depths by 0.30 eV on average (14% of the gap, against a mark of 10%), mostly by being shallower, and ordered 87% of clearly different pairs rightly. Its charge transition levels missed 12 by 0.29 eV (15%), the screened hybrid's by 0.27 (14%), and both ordered only 55% rightly. HSE06 had the measured type of doping in 24 of 26 cases, and the site, shape or spin in 10 of 14, some of them measured on thicker crystals, and two hosts' ionisation energies missed by 3% on average. Before doubtful measurements were set aside those were 25 of 29, 10 of 15 and, for three hosts, 6%. No formation energy was checked against a measurement. In r²SCAN+rVV10, and mostly in Mo and W dichalcogenides, a cell about twice as large moved formation energies and levels by 0.02 eV on average (under 1% of the mean energy or gap), though a shallow carrier's can move by 0.2. In that functional VASP repeated 49 formation energies to 0.02 eV on average (0.7% of their mean size), and 99 levels to under 0.01 eV (0.3% of the gap). In 59 cases from across this kind, a search with three times the starts found an HSE06 state that was over 0.1 eV lower (4% of a typical gap) at 10 of 195 charges, by up to 0.85 eV, though at none in a Mo or W dichalcogenide.", "definitions": "A defect counts as named while its guests stay near their sites and no other atom leaves its own by most of a bond. Other defects of the same atoms, such as swaps, weren't searched in full. Charge transition levels are thermodynamic, between the lowest shapes and spins found at each charge, and include the weakly screened energy of charging a sheet in vacuum. Of the band gaps, only the screened hybrid's and G₀W₀'s have that energy too, so a level just beyond another method's edge (a negative depth) can be inside a free sheet's gap. The screened hybrid's depths can be a few tenths of an eV too large, as its gap is mostly wider than G₀W₀'s and lacks spin–orbit coupling. A substrate or a dielectric would narrow the gap, and make donors and acceptors shallower. A carrier spreads over the cell if its mean weight on the outer half of the atoms is over 60% of that on all. A charge that is only such a carrier isn't counted, and a method that doesn't hold a charge has no value for its levels. A defect that is positive at mid-gap acts as a donor, and one that is negative as an acceptor, while a neutral one may still be a deep trap. There two charges are given where a level lies within 0.1 eV, and a neutral defect's spread carrier counts as given up. The screening length is 2π times the in-plane polarisability. One-electron levels are Kohn–Sham eigenvalues above that method's valence band, aligned by the far atoms with no charge correction. They're among the ten bands on either side of the last filled one, less those that spread over the cell. Without spin or spin–orbit coupling each holds two electrons. HSE06's solid reservoirs have r²SCAN+rVV10's cells, which are scaled to its own minimum unless they hold layers, chains or molecules. In a limit that is rich in one of the host's elements, the monolayer sets the other's, and no further compound is considered. A method in which the monolayer is unstable against its elements has no such limits. Heights count from the bent sheet, and nearest atoms are in Å from the defect's middle, with z along the normal. Moments are Hirshfeld's. A small v is a vacancy.", "notes": ["In HSE06 and r²SCAN+rVV10 neutral Na_Ga is metastable, since the same atoms are lower as another defect, which is described at the end. No barrier between them was calculated, and no other neutral value is of that form.", "At the charge +2, r²SCAN+rVV10 didn't hold a further hole at the defect.", "In the screened hybrid the charge +1 isn't listed as stable, since it's the lowest only at Fermi levels where the perfect sheet itself traps carriers, or within 0.05 eV of those."], "host_values": {"lattice_constants_Å": {"HSE06": [4.091], "r²SCAN+rVV10": [4.064], "rev-vdW-DF2": [4.107]}, "bonds_in_HSE06_Å": {"Ga–Ga": [2.45], "Ga–Te": [2.67]}, "band_gap_eV": {"HSE06": 2.17, "screened hybrid": 2.83, "r²SCAN+rVV10": 1.85, "rev-vdW-DF2": 1.45, "r²SCAN+rVV10 with spin–orbit coupling": 1.71, "G₀W₀ from r²SCAN, on HSE06's structure": 2.87}, "valence_band_from_the_vacuum_eV": {"HSE06": -5.73, "screened hybrid": -6.09, "r²SCAN+rVV10": -5.54, "rev-vdW-DF2": -5.5, "r²SCAN+rVV10 with spin–orbit coupling": -5.41}, "static_screening_length_in_r²SCAN+rVV10_Å": 44.5, "carriers_trapped_by_the_perfect_sheet": {"about": "In the same cells and methods, the sheet with no defect was searched for a pair of holes or of electrons that traps itself, from joined atoms and broken bonds, and in HSE06 for a single carrier, from a few distortions. A positive depth means that they are lower trapped than in the band, and a negative one that the state is metastable. No barrier to trapping was calculated, and none of this was checked against a measurement.", "states": [{"carriers": "a hole", "structure_in_HSE06": "No bond is made or broken. The largest moment is 0.07 μB, on Te.", "transition": "(+1/0)", "above_the_valence_band_eV": {"HSE06": -0.29, "screened hybrid": 0.07}}]}, "formation_energy_eV_per_formula_unit": {"HSE06": -0.93, "r²SCAN+rVV10": -0.72, "rev-vdW-DF2": -0.58}}, "formation_energy_when_neutral_eV": {"caution": "Some of these results are doubtful; see the notes after them.", "from bcc Na and solid Ga (Cmce)": {"HSE06": 0.75, "r²SCAN+rVV10": 0.54, "rev-vdW-DF2": 0.5}, "on the two limits": "They are lower bounds, since a guest's own compounds with the host's elements may form first, which can raise them by several eV.", "Ga-rich, with Na from bcc Na": {"HSE06": 0.75, "r²SCAN+rVV10": 0.54, "rev-vdW-DF2": 0.5}, "Te-rich, with Na from bcc Na": {"HSE06": -0.18, "r²SCAN+rVV10": -0.18, "rev-vdW-DF2": -0.08}, "notes_on_the_results": {"caution": ["At the charge 0 the same atoms were 0.2 eV lower as another defect, in HSE06, which isn't counted."]}}, "charge_with_the_Fermi_level_at_mid_gap": {"HSE06": "0", "screened hybrid": "0", "r²SCAN+rVV10": "0", "rev-vdW-DF2": "0"}, "charges_stable_within_the_gap": {"HSE06": [0, -1, -2], "screened hybrid": [0, -1, -2]}, "charge_transition_levels": [{"transition": "(+1/0)", "caution": "Some of these results are doubtful; see the notes after them.", "from_the_vacuum_eV": {"HSE06": -5.97, "screened hybrid": -5.99, "r²SCAN+rVV10": -5.8, "rev-vdW-DF2": -5.76}, "above_the_valence_band_eV": {"HSE06": -0.24, "screened hybrid": 0.1, "r²SCAN+rVV10": -0.26, "rev-vdW-DF2": -0.26}, "below_the_conduction_band_eV": {"HSE06": 2.41, "screened hybrid": 2.74, "r²SCAN+rVV10": 2.11, "rev-vdW-DF2": 1.71}, "notes_on_the_results": {"caution": ["In HSE06 and the screened hybrid the perfect sheet's own level for trapped holes is deeper than this one or within 0.2 eV of it, so in this step the defect holds them little better, if at all. At the charge 0 the same atoms were 0.2 eV lower as another defect, in HSE06, which isn't counted."]}}, {"transition": "(0/-1)", "caution": "Some of these results are doubtful; see the notes after them.", "from_the_vacuum_eV": {"HSE06": -4.19, "screened hybrid": -4.26, "r²SCAN+rVV10": -4.07, "rev-vdW-DF2": -4.17, "r²SCAN+rVV10 with spin–orbit coupling": -4.06}, "above_the_valence_band_eV": {"HSE06": 1.54, "screened hybrid": 1.83, "r²SCAN+rVV10": 1.46, "rev-vdW-DF2": 1.33, "r²SCAN+rVV10 with spin–orbit coupling": 1.34}, "below_the_conduction_band_eV": {"HSE06": 0.64, "screened hybrid": 1.01, "r²SCAN+rVV10": 0.38, "rev-vdW-DF2": 0.12, "r²SCAN+rVV10 with spin–orbit coupling": 0.37}, "notes_on_the_results": {"caution": ["At the charge 0 the same atoms were 0.2 eV lower as another defect, in HSE06, which isn't counted."]}}, {"transition": "(-1/-2)", "from_the_vacuum_eV": {"HSE06": -3.73, "screened hybrid": -3.71, "r²SCAN+rVV10": -3.69, "rev-vdW-DF2": -3.92, "r²SCAN+rVV10 with spin–orbit coupling": -3.69}, "above_the_valence_band_eV": {"HSE06": 2.0, "screened hybrid": 2.38, "r²SCAN+rVV10": 1.85, "rev-vdW-DF2": 1.58, "r²SCAN+rVV10 with spin–orbit coupling": 1.72}, "below_the_conduction_band_eV": {"HSE06": 0.18, "screened hybrid": 0.46, "r²SCAN+rVV10": 0.0, "rev-vdW-DF2": -0.12, "r²SCAN+rVV10 with spin–orbit coupling": -0.01}}], "agreement_of_the_methods": "HSE06, r²SCAN+rVV10 and rev-vdW-DF2 agree on the sign of the formation energy from the elements, and span 0.25 eV, or 33% of the largest. HSE06, screened hybrid, r²SCAN+rVV10 and rev-vdW-DF2 agree on its charge at mid-gap. From the vacuum, the 4 functionals' (+1/0) levels span 0.23 eV, or 11% of HSE06's gap. From the vacuum, the 4 functionals' (0/-1) levels span 0.19 eV, or 9% of HSE06's gap. From the vacuum, the 4 functionals' (-1/-2) levels span 0.23 eV, or 11% of HSE06's gap.", "states": [{"charge": 1, "method": "HSE06", "net_spin_μB": 1, "structure": "One Te lies 1.08 Å inwards and 0.55 Å sideways from a site of Te, with 3 Ga at 2.72 (×2) and 2.75 Å and 1 Na at 3.28 Å. One Na lies 0.69 Å from the sheet's middle plane, in a hollow, with 5 Ga at 2.95, 3.13 (×2) and 3.42 (×2) Å and 5 Te at 2.98 (×2), 3.28 and 3.50 (×2) Å. A site of Ga is empty, and around it Ga–Te is 4.96 Å, against 4.39 Å in the perfect sheet and Te–Te is 4.52 Å, against 4.09 Å in the perfect sheet. Those two sites are 2.68 Å apart. The sheet bends by 0.4 Å across the cell.", "largest_moments_μB": ["Te 0.06"], "Bader_charges_e": ["Te -0.54", "Na +0.82"], "one_electron_levels_in_the_gap_eV": {"HSE06": ["2.04: up, empty, 59% on Te, 40% on Ga", "0.03: down, filled, 65% on Te, 35% on Ga", "0.13: down, empty, 64% on Te, 35% on Ga", "2.04: down, empty, 59% on Te, 40% on Ga"]}, "charge_correction_eV": 0.63, "nearest_atoms": ["Te 0.00 1.69 1.36", "Na 0.00 -1.56 0.93", "Ga 0.00 0.54 -1.13", "Ga -2.07 3.38 0.87", "Ga 2.07 3.38 0.87", "Te 2.26 -1.36 2.86", "Te -2.26 -1.36 2.85", "Ga 2.17 -3.69 1.67", "Ga -2.17 -3.69 1.67", "Ga 2.04 -3.68 -0.80", "Ga -2.04 -3.68 -0.81", "Te 1.91 -1.17 -1.97", "Te -1.91 -1.17 -1.97", "Te 0.00 -4.88 2.77", "Te -1.97 5.65 2.27", "Te 1.97 5.65 2.27", "Te -4.02 2.31 2.36", "Te 4.02 2.31 2.37", "Ga 2.12 3.57 -1.57", "Ga -2.12 3.57 -1.57", "Ga -4.09 -0.19 1.43", "Ga 4.09 -0.19 1.43"]}, {"charge": 0, "method": "HSE06", "net_spin_μB": 0, "structure": "One Te lies 1.10 Å inwards and 0.57 Å sideways from a site of Te, with 3 Ga at 2.72 (×2) and 2.76 Å and 1 Na at 3.24 Å. One Na lies 0.73 Å from the sheet's middle plane, in a hollow, with 5 Ga at 2.95, 3.12 (×2) and 3.44 (×2) Å and 5 Te at 2.97 (×2), 3.24 and 3.56 (×2) Å. A site of Ga is empty, and around it Ga–Te is 4.97 Å, against 4.39 Å in the perfect sheet and Te–Te is 4.57 Å, against 4.09 Å in the perfect sheet. Those two sites are 2.67 Å apart. The sheet bends by 0.4 Å across the cell.", "Bader_charges_e": ["Te -0.55", "Na +0.82"], "one_electron_levels_in_the_gap_eV": {"HSE06": ["2.08: empty, 59% on Te, 40% on Ga"], "r²SCAN+rVV10 with spin–orbit coupling": ["0.09 (×2): filled", "1.59 (×2): empty"]}, "nearest_atoms": ["Te 0.00 1.67 1.34", "Na 0.00 -1.55 0.96", "Ga 0.00 0.50 -1.16", "Ga 2.09 3.35 0.87", "Ga -2.09 3.35 0.87", "Te 2.28 -1.36 2.85", "Te -2.28 -1.36 2.85", "Ga 2.19 -3.67 1.64", "Ga -2.19 -3.67 1.64", "Ga 2.05 -3.66 -0.83", "Ga -2.05 -3.66 -0.83", "Te -1.93 -1.16 -2.01", "Te 1.93 -1.16 -2.01", "Te 0.00 -4.86 2.74", "Te -1.97 5.64 2.26", "Te 1.97 5.64 2.26", "Te -4.02 2.31 2.40", "Te 4.02 2.31 2.40", "Ga 2.14 3.55 -1.56", "Ga -2.14 3.55 -1.56", "Ga 4.12 -0.18 1.41", "Ga -4.12 -0.18 1.41"], "next_states_found": [{"higher_by_eV": {"HSE06": 0.18}, "net_spin_μB": 0, "structure": "One Na lies 0.24 Å inwards from a site of Ga, with 3 Te at 2.97 Å and 1 Ga at 3.26 Å."}]}, {"charge": -1, "method": "HSE06", "net_spin_μB": 1, "structure": "One Na lies 0.17 Å outwards from a site of Ga, with 3 Te at 2.94 Å and 1 Ga at 2.99 Å.", "largest_moments_μB": ["Ga 0.40", "Te 0.13", "Te 0.13", "Te 0.13", "Na 0.08"], "Bader_charges_e": ["Na +0.79"], "one_electron_levels_in_the_gap_eV": {"HSE06": ["0.02 (×2): up, filled, 71% on Te, 27% on Ga", "0.41: up, filled, 55% on Te, 38% on Ga, 7% on Na", "0.03 (×2): down, filled, 72% on Te, 26% on Ga", "1.68: down, empty, 49% on Te, 43% on Ga, 8% on Na"], "r²SCAN+rVV10 with spin–orbit coupling": ["0.05: filled", "0.17 (×2): filled", "0.32: filled", "1.22: empty"]}, "charge_correction_eV": 0.66, "nearest_atoms": ["Na 0.00 0.00 1.48", "Ga 0.00 0.00 -1.50", "Te 0.00 2.63 2.79", "Te 2.28 -1.32 2.79", "Te -2.28 -1.32 2.79", "Ga 1.97 3.55 1.36", "Ga -1.97 3.55 1.36", "Ga 2.09 -3.48 1.36", "Ga 4.06 -0.07 1.36", "Ga -4.06 -0.07 1.36", "Ga -2.09 -3.48 1.36"]}, {"charge": -2, "method": "HSE06", "net_spin_μB": 0, "structure": "One Na lies 0.53 Å outwards from a site of Ga, with 1 Ga at 2.85 Å and 3 Te at 2.93 Å.", "Bader_charges_e": ["Na +0.79"], "one_electron_levels_in_the_gap_eV": {"HSE06": ["0.05 (×2): filled, 67% on Te, 32% on Ga", "0.12 (×2): filled, 76% on Te, 21% on Ga", "0.58: filled, 56% on Te, 38% on Ga, 6% on Na"], "r²SCAN+rVV10 with spin–orbit coupling": ["0.03 (×4): filled", "0.12 (×2): filled", "0.26 (×2): filled", "0.52 (×2): filled"]}, "charge_correction_eV": 2.66, "nearest_atoms": ["Na 0.00 0.00 1.89", "Ga 0.00 0.00 -0.96", "Te 2.38 -1.37 2.90", "Te -2.38 -1.37 2.90", "Te 0.00 2.75 2.90", "Ga -1.94 3.54 1.35", "Ga 2.09 -3.45 1.35", "Ga 4.03 -0.09 1.35", "Ga 1.94 3.54 1.35", "Ga -4.03 -0.09 1.35", "Ga -2.09 -3.45 1.35"]}], "lowest_neutral_shapes_of_the_search": [{"method": "r²SCAN+rVV10, roughly, in the small cell", "above_the_lowest_eV": 0.0, "net_spin_μB": 0, "structure": "One Te lies 1.05 Å inwards and 0.74 Å sideways from a site of Te, with 3 Ga at 2.72 (×2) and 2.80 Å and 1 Na at 3.36 Å. One Na lies 0.45 Å from the sheet's middle plane, in a hollow, with 5 Ga at 2.90, 3.06 (×2) and 3.20 (×2) Å and 5 Te at 2.98 (×2), 3.36 and 3.40 (×2) Å. A site of Ga is empty, and around it Ga–Te is 4.80 Å, against 4.37 Å in the perfect sheet and Te–Te is 4.28 Å, against 4.06 Å in the perfect sheet. Those two sites are 2.67 Å apart."}, {"method": "r²SCAN+rVV10, roughly, in the small cell", "above_the_lowest_eV": 0.33, "net_spin_μB": 0, "structure": "One Na lies 0.62 Å inwards and 1.03 Å sideways from a site of Ga, with 5 Te at 2.96 (×2), 3.13 and 3.59 (×2) Å and 3 Ga at 2.98 and 3.40 (×2) Å. The sheet bends by 0.1 Å across the cell."}], "the_same_neutral_atoms_as_another_defect": {"lower_by_eV": {"HSE06": 0.22, "r²SCAN+rVV10": 0.14}, "method": "HSE06", "net_spin_μB": 0, "structure": "One Te lies 1.10 Å inwards and 0.55 Å sideways from a site of Te, with 3 Ga at 2.73 (×2) and 2.75 Å and 1 Na at 3.07 Å. One Na lies 1.34 Å beyond the sheet's outer plane of atoms, in line with a site of Ga along the normal, with 3 Te at 2.96 (×2) and 3.07 Å. A site of Ga is empty, and around it Ga–Te is 4.82 Å, against 4.39 Å in the perfect sheet and Te–Te is 4.72 Å, against 4.09 Å in the perfect sheet. Those two sites are 2.68 Å apart. The sheet bends by 0.3 Å across the cell."}, "run_times": ["r²SCAN+rVV10 single point in our DFT code (36 atoms): 15 s on 4 vCPUs (AMD EPYC).", "r²SCAN+rVV10 rough relaxations of the search, up to eight in turn, in our DFT code, 18 runs (36 atoms): 63 to 926 s each on 4 vCPUs (AMD EPYC 9755).", "relaxations with a learned potential, and not DFT (36 atoms): 2 s on one shared H100.", "r²SCAN+rVV10 single point in our DFT code, 6 runs (144 atoms): 76 to 390 s each on 16 vCPUs (AMD EPYC, AMD EPYC 9755).", "r²SCAN+rVV10 relaxation in our DFT code, 8 runs (144 atoms): 300 to 1,434 s each on 16 vCPUs (AMD EPYC 9755).", "HSE06 single point in our DFT code (144 atoms): 19 s on one H200.", "HSE06 relaxation in our DFT code, 13 runs (144 atoms): 17 to 49 s each on one H100.", "r²SCAN+rVV10 search for a lower electronic state in our DFT code, 5 runs (144 atoms): 531 to 906 s each on 16 vCPUs (AMD EPYC 9755).", "HSE06 search for a lower electronic state in our DFT code, 5 runs (144 atoms): 52 to 59 s each on one H100.", "screened hybrid single point in our DFT code (144 atoms): 62 s on one H200.", "screened hybrid single point with a search for a lower electronic state in our DFT code, 4 runs (144 atoms): 74 to 231 s each on one H100.", "rev-vdW-DF2 single point in our DFT code (144 atoms): 58 s on 16 vCPUs (AMD EPYC).", "rev-vdW-DF2 relaxation with a search for a lower electronic state in our DFT code, 4 runs (144 atoms): 176 to 656 s each on 16 vCPUs (AMD EPYC 9755, Intel Xeon 6975P-C).", "r²SCAN+rVV10 spin–orbit single point in our DFT code (144 atoms): 23 s on one H200.", "r²SCAN+rVV10 spin–orbit single point with a search for a lower electronic state in our DFT code, 4 runs (144 atoms): 26 to 65 s each on one H100."]}